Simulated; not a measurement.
{"formula": "NiGaAlO4", "space_group": "Imma", "property": "lattice thermal conductivity", "of": {"temperature_K": 600}, "method": {"name": "the phonons' Boltzmann equation with three-phonon, four-phonon and isotope scattering but none by spins, and wave-like tunnelling between branches, on forces from r²SCAN+U", "program": "The DFT code, phono3py 4.13 and FourPhonon 1.3, with our own scripts for the force constants", "known_error": "In our test of r²SCAN near 300 K on 44 crystals that are bonded in three dimensions, it lay typically 13% above single crystals' measured values and 50% above polycrystals', and one in ten was off by a factor of 2. None of those was a metal or a magnet, or held hydrogen."}, "notes": ["The conductivity is a mean over directions, for the perfect lattice as it is at 0 K, whether or not that survives to this temperature.", "The force constants were fitted to the forces in 50 randomly displaced supercells, with Born charges found by perturbation theory with PBEsol+U, on the crystal as relaxed in that, with a U of 6.2 eV on Ni.", "The forces are those of the antiferromagnetic state that was calculated, at 0 K. Heat that the spins carry is left out, and so is their scattering of phonons. That scattering would lower the lattice's part, above all where the spins are disordered. In our test at 300 K, MnF₂, MnO and MnTe, and NiO and Fe₂O₃ with a U, came out at 0.7 to 1.4 times their measured conductivities, but Cr₂O₃ at 3.4 times.", "The strongest bonds set the cubic forces' share, which says little of a loosely held atom.", "The carriers' medians are weighted by the heat that each mode carries, and that of the free path needn't be the product of the other two. These medians follow whichever modes still carry the heat, so more scattering can raise them.", "Branches are counted from the lowest at each wavevector.", "The phonons' mesh has 630 wavevectors, and a listed mode's share of the heat is that of all its equivalent wavevectors together. The modes nearest Γ also stand for the longer waves that the mesh misses, so their shares, and those of the lowest frequencies, depend on the mesh.", "Tunnelling between branches is in the conductivity, and is left out of the shares of the heat and of the medians.", "The crystal is taken as perfectly ordered, and any mixing of its elements on one kind of site, as in a solid solution, would usually lower the conductivity, and greatly if their masses differ widely.", "An element's sites are numbered in the order in which the structure lists them.", "The heat capacity and the diffusivity too are the vibrations' alone.", "Wavevectors q are in the reciprocal axes of the conventional cell.", "The remaining notes are on the crystal's structure and ground state.", "In our tests on oxides of divalent Mn or Ni, the gap in r²SCAN with a U was mostly too narrow, by up to 1.8 eV.", "r²SCAN+U can choose the wrong magnetic order, or give one to a crystal that really has none."], "values": {"conductivity_W_per_m_K": 16, "conductivity_by_axis_W_per_m_K": {"a": 16, "b": 17, "c": 17}, "isotopically_pure_conductivity_W_per_m_K": 17, "conductivity_in_100_nm_grains_W_per_m_K": 9.7, "conductivity_by_axis_within_one_100_nm_grain_W_per_m_K": {"a": 8.8, "b": 11, "c": 9.3}, "frequency_below_which_heat_is_carried_in_100_nm_grains_cm-1": {"50%": 122, "90%": 336}, "percent_of_heat_by_the_lowest_three_branches_in_100_nm_grains": 72, "lattice_thermal_diffusivity_mm2_per_s": 4.2, "isochoric_heat_capacity_MJ_per_m3_K": 3.9, "heat_carriers": {"median_free_path_nm": 61, "median_speed_km_per_s": 4.4, "median_lifetime_ps": 13, "percent_of_heat_capacity_that_carries_half_the_heat": 0.63}, "frequency_below_which_heat_is_carried_cm-1": {"50%": 94, "90%": 259}, "percent_of_heat_by_frequency_cm-1": {"0 to 50": 16, "50 to 100": 39, "100 to 150": 25, "150 to 200": 6, "200 to 250": 3, "250 to 300": 4, "300 to 350": 2, "350 to 400": 1, "over 400": 4}, "percent_of_heat_by_branch": {"1": 25, "2": 36, "3": 23, "4": 2, "5": 1, "6": 0, "7 to 42": 14}, "modes_that_carry_the_most_heat": [{"branch": 3, "at": "q = (1/9, 0, 0)", "equivalent_wavevectors": 2, "frequency_cm-1": 52, "speed_km_per_s": 7.9, "lifetime_ps": 53, "percent_of_heat": 3.0}, {"branch": 2, "at": "q = (1/9, 1/7, 1/5)", "equivalent_wavevectors": 8, "frequency_cm-1": 64, "speed_km_per_s": 4.7, "lifetime_ps": 34, "percent_of_heat": 2.7}, {"branch": 2, "at": "q = (1/9, 0, 0)", "equivalent_wavevectors": 2, "frequency_cm-1": 31, "speed_km_per_s": 4.8, "lifetime_ps": 120, "percent_of_heat": 2.5}, {"branch": 1, "at": "q = (1/9, 1/7, 0)", "equivalent_wavevectors": 4, "frequency_cm-1": 50, "speed_km_per_s": 4.8, "lifetime_ps": 55, "percent_of_heat": 2.5}, {"branch": 2, "at": "q = (0, 0, 1/5)", "equivalent_wavevectors": 2, "frequency_cm-1": 41, "speed_km_per_s": 4.9, "lifetime_ps": 82, "percent_of_heat": 2.5}, {"branch": 2, "at": "q = (0, 1/7, 0)", "equivalent_wavevectors": 2, "frequency_cm-1": 41, "speed_km_per_s": 4.9, "lifetime_ps": 79, "percent_of_heat": 2.4}, {"branch": 3, "at": "q = (1/9, 0, 1/5)", "equivalent_wavevectors": 4, "frequency_cm-1": 87, "speed_km_per_s": 8.1, "lifetime_ps": 19, "percent_of_heat": 2.4}, {"branch": 2, "at": "q = (1/9, 1/7, 0)", "equivalent_wavevectors": 4, "frequency_cm-1": 51, "speed_km_per_s": 4.8, "lifetime_ps": 53, "percent_of_heat": 2.4}], "heat_capacity_weighted_anharmonic_linewidth_percent_of_frequency": 1.8, "cubic_forces_at_classical_thermal_displacements_percent_of_harmonic": 20, "four_phonon_percent_of_heat_carrying_phonons_scattering": 5, "tunnelling_percent_of_conductivity": 4}, "structure": {"cell": {"a": 5.703, "b": 5.795, "c": 8.182}, "sites": [["Ni", "4c", 0.25, 0.25, 0.25], ["Ga", "4e", 0, 0.25, 0.6332], ["Al", "4a", 0, 0, 0], ["O", "8h", 0, 0.0043, 0.23], ["O", "8i", 0.2283, 0.25, 0.9989]], "relaxed_in": "r²SCAN+U (U = 2.4 eV on Ni)", "starting_structure": "a calculated one, made by putting other elements into a structure from the Materials Project or the Crystallography Open Database and relaxing it with the learned potential PET-OMat"}, "ground_state": {"method": "r²SCAN+U", "program": "dft", "energy_above_hull_meV_per_atom": 0, "magnetic_order": "antiferromagnetic"}, "notes_on_the_results": {"notes": ["The conductivity would be 5% higher without four-phonon scattering, and unchanged in the relaxation-time approximation.", "Our own correction for the longest sound waves, which phono3py's mesh samples poorly, gives 14% of the conductivity.", "The grains' walls are taken to scatter every phonon. The conductivity in grains includes 0.68 W/(m K) of tunnelling, which was calculated again with the walls' scattering added to the modes' widths. The values by axis within one grain include tunnelling.", "Tunnelling isn't calculated again for the mean values without four-phonon scattering and with one isotope of each element, but is held at 0.68 W/(m K).", "By the fitted force constants, the lowest optical mode at Γ is 184 cm⁻¹, with 66% of its kinetic energy on Ni and 17% on Ga; and the lowest mode of the waves that double the cell, at q = (0, 1/2, 1/2), is 123 cm⁻¹, moving the atoms mostly along a, with 52% of its kinetic energy on Ni, 24% on O (17% on O1) and 18% on Ga. A mode can be low because its atoms are heavy, so these shares needn't show which atom is held most loosely.", "A separate calculation of its harmonic spectrum, by frozen waves, found no imaginary mode at its own wavevectors."]}, "run_times": {"this_property": ["Drawing of randomly displaced supercells: 2 s on 4 vCPUs (AMD EPYC).", "r²SCAN+U single point, 54 runs (spin-polarised): from 17 s (84 atoms, 6 k-points) to 67 s (140 atoms, 2×2×2 k-mesh) on 16 vCPUs (AMD EPYC), summing to 31 min.", "PBEsol+U single point (28 atoms, 36 k-points, spin-polarised): 17 s on 4 vCPUs (AMD EPYC).", "PBEsol+U single point (28 atoms, 150 k-points, spin-polarised): 11 s on 16 vCPUs (AMD EPYC).", "PBEsol+U relaxation (28 atoms, 36 k-points, spin-polarised, 5 steps): 14 s on 16 vCPUs (AMD EPYC).", "PBEsol+U single point with band energies, 2 runs (28 atoms, 150 k-points, spin-polarised): 12 s (bands at 8 k-points) and 21 s (bands at 73 k-points) on 16 vCPUs (AMD EPYC).", "PBEsol+U DFPT permittivity and Born charges with their ground state (28 atoms, 72 k-points, further k-points of its own for the field's response, spin-polarised): 70 s on 16 vCPUs (AMD EPYC).", "phono3py and FourPhonon, phonon Boltzmann transport with three-phonon scattering and randomly sampled four-phonon processes, after a fit of force constants to given forces (14 atoms, 630 three-phonon q-points): 5.2 min on 16 vCPUs (AMD EPYC).", "Together these used 10 vCPU-hours."]}}